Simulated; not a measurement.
{"formula": "Ba3V4O13", "space_group": "C2/c", "property": "Seebeck coefficient against doping and temperature", "of": {"carriers": "electrons"}, "method": {"name": "Boltzmann equation at a constant relaxation time, on r²SCAN's bands with spin–orbit coupling", "program": "The DFT code and BoltzTraP2 26.3.1", "known_error": "In our only tests with gaps over 1 eV in r²SCAN, on three oxides and TiCoSb, whose gaps reach 2.2 eV, it fell short of all 14 measured coefficients, typically by a third. Our checks add no k-points between the lines that a note describes, so a value can occasionally be off by several times what they show, above all where many bands cross near an edge, as in a supercell."}, "notes": ["Each mass is that of one parabolic band with as many electrons and the same conductivity or Seebeck coefficient.", "The values without an axis are for grains of all orientations side by side. In so low a symmetry the axes are the conductivity's principal ones, which are found anew at each doping and temperature.", "While one sign of carrier conducts, the coefficient depends on how the relaxation time changes with energy, and not on its length. The second set of values has scattering in proportion to the density of states, which in doped crystals missed measurements by more, nearly always falling short, and sometimes had the wrong sign.", "The highest power factor is sought among the dopings of 10¹⁷ to 10²¹ per cm³ that give the coefficient the carriers' own sign, and leave the Fermi level within 0.5 eV of the gap.", "Doping only moves the Fermi level in the static crystal's bands, which is crude at 10²¹ per cm³. Phonon drag and polarons are left out, and whether the crystal can be so doped or so heated isn't calculated.", "The remaining notes are on the crystal's structure and ground state.", "In our tests on thirteen oxides of pentavalent V, the gap in r²SCAN was from 13% narrower than the measured one to 30% wider, and more often wider."], "caution": "Some of these results are doubtful; see the notes after them.", "structure": {"cell": {"a": 15.966, "b": 8.878, "c": 10.243, "beta": 111.6}, "sites": [["Ba", "4e", 0, 0.1001, 0.25], ["Ba", "8f", 0.2028, 0.1713, 0.6899], ["V", "8f", 0.0904, 0.1929, -0.0018], ["V", "8f", 0.1108, 0.4769, 0.3646], ["O", "4e", 0, 0.4228, 0.25], ["O", "8f", 0.0198, 0.1585, 0.5459], ["O", "8f", 0.1107, 0.3933, -0.0063], ["O", "8f", 0.1297, 0.096, 0.8914], ["O", "8f", 0.1438, 0.1379, 0.166], ["O", "8f", 0.162, 0.3188, 0.4357], ["O", "8f", 0.1668, 0.4517, 0.7725]], "relaxed_in": "r²SCAN", "starting_structure": "a measured one from the Crystallography Open Database"}, "values": {"net_doping_per_cm3": [1e+18, 1e+19, 1e+20, 1e+21], "seebeck_coefficient_microvolt_per_K": {"300 K": [-742, -543, -344, -138], "600 K": [-755, -556, -357, -147], "900 K": [-764, -566, -367, -159]}, "seebeck_coefficient_with_scattering_by_density_of_states_microvolt_per_K": {"300 K": [-741, -543, -344, -141], "600 K": [-756, -558, -358, -149], "900 K": [-764, -566, -367, -159]}, "seebeck_coefficient_by_axis_microvolt_per_K": {"best conducting": {"300 K": [null, null, null, null], "600 K": [null, null, null, null], "900 K": [null, null, null, -161]}, "second": {"300 K": [-732, -534, -334, -120], "600 K": [-741, -543, -343, -131], "900 K": [-752, -553, -354, -145]}, "third": {"300 K": [-726, -527, -328, -125], "600 K": [-754, -555, -356, -150], "900 K": [-772, -573, -374, -170]}}, "conductivity_over_relaxation_time_1e18_per_ohm_m_s": {"300 K": [0.00086, 0.0086, 0.085, 0.72], "600 K": [0.0005, 0.005, 0.049, 0.42], "900 K": [0.00034, 0.0034, 0.034, 0.29]}, "conductivity_over_relaxation_time_by_axis_1e18_per_ohm_m_s": {"best conducting": {"300 K": [null, null, null, null], "600 K": [null, null, null, null], "900 K": [null, null, null, 0.55]}, "second": {"300 K": [0.00069, 0.0068, 0.067, 0.55], "600 K": [0.00036, 0.0036, 0.035, 0.29], "900 K": [0.00023, 0.0023, 0.023, 0.19]}, "third": {"300 K": [0.00042, 0.0042, 0.041, 0.32], "600 K": [0.00023, 0.0023, 0.022, 0.19], "900 K": [0.00016, 0.0016, 0.016, 0.14]}}, "fermi_level_above_the_conduction_band_bottom_eV": {"300 K": [-0.19, -0.13, -0.07, 0.0], "600 K": [-0.41, -0.29, -0.17, -0.04], "900 K": [-0.64, -0.46, -0.28, -0.08]}, "conductivity_mass_in_electron_masses": {"300 K": [33, 33, 33, 39], "600 K": [57, 57, 58, 67], "900 K": [83, 83, 84, 97]}, "seebeck_mass_in_electron_masses": {"300 K": [6.8, 6.8, 6.7, 5.4], "600 K": [3.8, 3.8, 3.7, 3.0], "900 K": [2.7, 2.7, 2.7, 2.2]}, "highest_power_factor_over_relaxation_time_1e10_W_per_m_K2_s": {"300 K": 1.6, "600 K": 1.0, "900 K": 0.8}, "doping_at_that_power_factor_per_cm3": {"300 K": 5e+20, "600 K": 5e+20, "900 K": 6e+20}, "seebeck_coefficient_at_that_power_factor_microvolt_per_K": {"300 K": -198, "600 K": -206, "900 K": -206}, "gap_of_these_bands_eV": 3.38}, "ground_state": {"method": "r²SCAN", "program": "dft", "energy_above_hull_meV_per_atom": 2, "magnetic_order": "none"}, "notes_on_the_results": {"notes": ["The electrons are so heavy that they may hop rather than move in bands, which the calculation assumes.", "The bands have a gap of 3.38 eV, against a gap of 3.38 eV without spin–orbit coupling.", "Within 0.3 eV of their bottom, the conduction bands have minima at the zone-boundary point k = (1, 0, 0) (one valley), at the zone-boundary point k = (1, 0, −0.5) (one valley, 0.02 eV higher), at Γ (one valley, 0.24 eV higher) and at the zone-boundary point k = (0, 0, 0.5) (one valley, 0.27 eV higher). Here k is in the reciprocal axes of the conventional cell. Valleys with a barrier of under 15 meV between them count as one. Where two bands cross, the interpolation can make the crossing look like a valley.", "The sums count the calculated bands' states within 1.2 eV of the band edges, with BoltzTraP2's limit on the Fermi function's argument (fd._FD_XMAX) set to 60. For the second set, our script finds the mean squared velocity at each energy in bins of 0.005 meV, on up to eight randomly shifted k-meshes.", "BoltzTraP2 interpolated the bands from 390 k-points that symmetry leaves distinct, and misses further points near the edges by about 1 meV. The crystal's lattice planes lie up to 9.5 Å apart, so each k-point near a band edge was put on a line of 16 across the zone, at right angles to those planes. As a check, the sums were repeated with lines of half as many, and with a Fourier series that is smoother from one line to the next, each time with other random shifts. That changes the given tables of Seebeck coefficients and conductivities by 5% or less, with a coefficient's size taken as at least 86 μV/K and at most 500. Any that it changes by over 5%, or doesn't give, is null, as is an axis's coefficient wherever its conductivity is. So is any mass or power factor that rests on one, or itself changes by over 10%, or whose best doping isn't settled."]}, "run_times": {"this_property": ["r²SCAN+SOC single point with band energies, 5 runs (40 atoms, 18 k-points): from 66 s (bands at 21 k-points) to 6.6 min (bands at 122 k-points) on 16 vCPUs, summing to 20 min.", "BoltzTraP2, band interpolation and Boltzmann transport, 3 runs (40 atoms, 38 bands): from 20 s to 25 s (both of those: 390 irreducible k-points) on 4 vCPUs (Intel Xeon), summing to 68 s.", "BoltzTraP2, band interpolation and search for valleys (40 atoms, 38 bands, 28 irreducible k-points): 2 s on 4 vCPUs (AMD EPYC).", "Together these used 5.3 vCPU-hours."]}}